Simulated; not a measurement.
{"formula": "Y3RuAl3Sn2", "space_group": "P-62m", "property": "optical response and colour of a metal", "method": {"name": "r²SCAN", "program": "dft", "known_error": "In our tests on 21 metals, its reflectance near 633 nm missed the measured one by 4 percentage points in the median, but by 19 to 28 in copper, TiN and AuAl₂, and in an earlier test by 38 in VN."}, "notes": ["The spectrum is that of independent particles, without local fields or spin–orbit coupling. The free electrons' damping isn't calculated, but taken as 0.1 eV. The transitions between bands are smeared by 0.1 eV, and their lifetimes, which would smooth peaks and dips, are left out.", "A reflectance is a flat surface's at normal incidence, and the colour is that of its mirror reflection in daylight. They and ε are means over polarisations. The film is free-standing and has that mean ε, and the sunlight is AM1.5G. The sphere is far smaller than the wavelength, and a value for a range is a mean over photon energy. The dip is the lowest clear local minimum from 390 to 750 nm, and its place is only rough.", "The lowest plasmon is taken as the first energy at which ε₁ rises through zero with an ε₂ under 2, or under 5 if that zero is sharp. The strongest peak of energy loss can lie far higher. Over 8 eV ε₁ often grazes zero, so the plasmon can be many eV wide, and another zero could have counted. Its energy hasn't been tested against measurement."], "structure": {"cell": {"a": 7.233, "c": 4.362}, "sites": [["Y", "3f", 0.3967, 0, 0], ["Ru", "1a", 0, 0, 0], ["Al", "3g", 0.7843, 0, 0.5], ["Sn", "2d", "1/3", "2/3", 0.5]], "relaxed_in": "r²SCAN", "starting_structure": "a calculated one from the Alexandria database"}, "values": {"unscreened_plasma_energy_of_free_electrons_eV": 1.67, "polarisation_of_plasmon_and_onset": "none, as they are those of the mean ε", "lowest_plasmon_eV": 14.56, "interband_onset_eV": null, "reflectance_percent": {"450 nm": 51, "550 nm": 44, "633 nm": 47, "650 nm": 47}, "permittivity_at_633_nm": {"ε1": 9.6, "ε2": 18}, "dip_in_reflectance": {"wavelength_nm": 550, "reflectance_percent": 44}, "interband_ε2": {"0.5 eV": 23, "0.75 eV": 24, "1 eV": 26, "1.25 eV": 20, "1.5 eV": 20, "2 eV": 17, "3 eV": 20, "5 eV": 9.1}, "colour_CIELAB": {"L*": 73, "a*": 2, "b*": -5, "C*": 6}, "sunlight_absorbed_by_an_opaque_piece_percent": 51, "daylight_through_a_10_nm_film_percent": 25, "width_of_hyperbolic_range_eV": 0.0, "absorption_of_a_small_sphere_in_water_um2_per_um3": {"400 to 700 nm": 9.8, "700 to 1350 nm": 4.2}, "mean_interband_ε2_from_800_to_2500_nm": 22}, "ground_state": {"method": "r²SCAN", "program": "dft", "energy_above_hull_meV_per_atom": 51, "magnetic_order": "none"}, "notes_on_the_results": {"notes": ["The free electrons' plasma energy is 1.67 eV (1.7 across c and 1.6 along c). The mean ε₁ first rises through zero at 0.27 eV, but with an ε₂ of 33 that is too damped to count as a plasmon. The lowest zero that is sharp, or has little loss, is the plasmon at 14.56 eV.", "Up to 8 eV, the mean ε₂ of the transitions between bands has local peaks of 26 at 1.0 eV and 21 at 2.6 eV. It is already over 1 at 0.3 eV, the lowest energy that is looked at, so no onset is given. A clear window, in which it stays under 1 just above the plasmon, is looked for only where the plasmon lies under 5 eV.", "At 633 nm, depending on the polarisation, it reflects 46% across c and 49% along c, a contrast of 3 points.", "The absorption of a small sphere of it in water has no strong, clear peak between 0.5 and 5 eV, but rises to 60 μm² per μm³ by 5 eV. The sphere's plasmon needs ε₁ near −3.5 and a small ε₂."]}, "run_times": {"this_property": ["r²SCAN single point with independent-particle optics (9 atoms, 360 k-points, 122 bands, k·p interpolation between the k-points): 68 s on 4 vCPUs (AMD EPYC)."]}}